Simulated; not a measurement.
{"formula": "CeAm4N5", "space_group": "R-3m", "property": "electric field gradients and quadrupole couplings", "method": {"name": "r²SCAN", "program": "dft", "known_error": "In our tests on 74 crystals, none a known magnet or with a U, 83 quadrupole couplings lay typically 10% from the measured ones, but small ones can be far off, and in four salts with nearly degenerate d orbitals Fe's Mössbauer splittings were mostly 1.6 to 3 times too large."}, "notes": ["The gradients are for atoms at rest. Vzz is the tensor's principal value of largest size. A coupling is the size of eQVzz/h, for the isotope's tabulated quadrupole moment Q (Stone, IAEA, INDC(NDS)-0833, 2021). A site's number counts its element's sites in the structure's order.", "Spin–orbit coupling is left out, which can move the gradients at and beside Ce and Am. In our tests it moved some heavy elements' by next to nothing, and Bi's in Bi₂Se₃ by over half.", "The gradients are those of the magnetic state, whose order, uneven filling of the orbitals or slight distortion can give a site a gradient or an asymmetry that the structure's symmetry forbids. Where it makes a site's atoms differ, the largest is given. An NQR line leaves out the hyperfine field of that order, which would split it.", "The remaining notes are on the crystal's structure and ground state.", "Nearly all the compounds of Am from which the hull is built are copies of like elements' compounds, so a missing competing phase is likelier than usual.", "r²SCAN leaves the 4f electron of trivalent Ce at the Fermi level, which can make an insulator a metal. A partly filled 4f shell has several states in r²SCAN, and a calculation can end in one that is up to 0.1 eV per atom above the lowest.", "A partly filled 5f shell has several states in r²SCAN, and a calculation can end in one that is up to 0.1 eV per atom above the lowest, with another gap and another ranking of the magnetic orders. In our tests, r²SCAN's volumes for metals with moments on americium ran from 4 to 15% too large. In our tests against measurement, r²SCAN bound trivalent americium too weakly, by about 0.8 eV for each Am atom, and tetravalent by 0.4. So it can make americium divalent where it really isn't.", "The ground state's moments on americium are the spins alone, without the orbital moments that spin–orbit coupling brings. In trivalent americium, the usual kind, the orbital moment cancels the spin, so americium may really have no moment.", "DFT can miss strong correlation in the 5f bands of americium, so the real states at the Fermi level may be quite different.", "r²SCAN can give a metal moments that are too large, or that the real one lacks, and can choose the wrong order."], "caution": "The crystal's structure or ground state is in some doubt; see the notes after the results.", "values": {"sites": {"Ce": {"Vzz_1e21_V_per_m2": null}, "Am1": {"Vzz_1e21_V_per_m2": null}, "Am2": {"Vzz_1e21_V_per_m2": null}, "N1": {"Vzz_1e21_V_per_m2": 0.16, "asymmetry": 0.0, "Vzz_axis": "along c", "isotope": "14N", "quadrupole_coupling_size_MHz": 0.08, "highest_NQR_line_MHz": 0.06}, "N2": {"Vzz_1e21_V_per_m2": -0.26, "asymmetry": 0.0, "Vzz_axis": "along c", "isotope": "14N", "quadrupole_coupling_size_MHz": 0.128, "highest_NQR_line_MHz": 0.096}, "N3": {"Vzz_1e21_V_per_m2": 0.15, "asymmetry": 0.0, "Vzz_axis": "along c", "isotope": "14N", "quadrupole_coupling_size_MHz": 0.072, "highest_NQR_line_MHz": 0.054}}}, "structure": {"cell": {"a": 3.555, "c": 43.496}, "sites": [["Ce", "3a", 0, 0, 0], ["Am", "6c", 0, 0, 0.1996], ["Am", "6c", 0, 0, 0.4009], ["N", "3b", 0, 0, 0.5], ["N", "6c", 0, 0, 0.0993], ["N", "6c", 0, 0, 0.3022]], "relaxed_in": "r²SCAN", "starting_structure": "a guess, made by putting other elements into another crystal's structure, with its cell estimated from like compounds, by learned potentials and a fit to DFT's volumes"}, "ground_state": {"method": "r²SCAN", "program": "dft", "energy_above_hull_meV_per_atom": 0, "magnetic_order": "antiferromagnetic"}, "notes_on_the_results": {"notes": ["In 10²¹ V/m², Vzz comes out as +6.09 (asymmetry 0.00) at Ce, −2.1 (asymmetry 0.00) at Am1 and −0.24 (asymmetry 0.00) at Am2. That isn't given as a value, since the f shell may be partly filled, and this calculation can't be relied on for which of its orbitals are filled.", "By Löwdin's projections, N1's p orbital along the axis of Vzz holds 1.32 electrons, and the two across it 1.33 each on average; N2's p orbital along the axis of Vzz holds 1.34 electrons, and the two across it 1.32 each on average; N3's p orbital along the axis of Vzz holds 1.34 electrons, and the two across it 1.34 each on average. These counts move charge from anions to cations, so they compare only between sites with like neighbours, and to about 0.03 electron. In our tests an imbalance of under 0.2 electron followed the gradient poorly.", "The remaining notes are on the crystal's structure and ground state.", "Spin–orbit coupling takes the ground state's density of states at the Fermi level from 0.92 to 1.14 per eV per atom. So large a change may come from a sharp peak, and is then unreliable."]}, "run_times": {"this_property": ["r²SCAN single point with electric field gradients, 2 runs (20 atoms, spin-polarised): 2.9 min (784 k-points) and 3.9 min (361 k-points) on 16 vCPUs (Intel Xeon).", "r²SCAN single point (20 atoms, 361 k-points, spin-polarised): 3.0 min on 16 vCPUs (Intel Xeon).", "Together these used 2.6 vCPU-hours."]}}